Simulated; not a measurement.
{"formula": "Li2NiMn3O8", "space_group": "P4_332", "property": "relaxed structure and formation energy", "method": {"name": "r²SCAN+U (U = 2.4 eV on Ni and 1.7 eV on Mn)", "program": "dft", "known_error": "On oxides and halides with a U in our tests, it missed measured formation enthalpies by 0.03 eV per atom and volumes by 1% on average. Its competing phases and elements may have used any of our builds. Put on one zero, their energies agreed within 0.13 meV per atom in nine of ten, but about one magnetic run in fifty ended in another state."}, "notes": ["A learned potential took the relaxation's first steps, and DFT finished it. No distortion of lower symmetry was looked for, except any that an order of spins or orbitals brings, so the crystal may be unstable against one.", "The hull is built from a list of measured and predicted phases of these elements, in the same method. Most of those were relaxed by a learned potential and then loosely by DFT, which in a few left the potential's cell as it was.", "The energies of the metals with a U, and of O₂, F₂ and Cl₂, each have a shift that is fitted to measured formation enthalpies.", "A label such as O1 counts that element's sites, in the structure's order.", "The formation energy is relative to bcc Li, Ni's fitted energy, Mn's fitted energy and O₂'s fitted energy.", "In our tests on oxides, the gap in r²SCAN with a U missed measured ones by 0.5 eV on average, and was about as often too wide as too narrow.", "r²SCAN+U can choose the wrong magnetic order, or give one to a crystal that really has none."], "values": {"formation_energy_eV_per_atom": -1.968, "energy_above_hull_meV_per_atom": 0, "band_gap_eV": 2.05, "gap_is_direct": false, "least_direct_gap_eV": 2.59, "density_g_per_cm3": 4.45, "volume_Å3_per_atom": 9.74, "magnetic_order": "ferrimagnetic", "kind_of_order_is_decided_in_this_method": true, "net_moment_μB_per_formula_unit": 7.0, "dimensions_of_bonding": 3, "is_polar": false, "nearest_neighbours_Å": {"Mn–O": 1.88, "Li–O": 1.95, "Ni–O": 2.06}, "neighbours": {"Li": "4 O (1 at 1.95 and 3 at 1.96 Å) [LiO₄ tetrahedron]", "Ni": "6 O at 2.06 Å [NiO₆ octahedron, angles 80 to 102°]", "Mn": "6 O (2 at 1.88, 2 at 1.91 and 2 at 1.93 Å) [MnO₆ octahedron, angles 83 to 97°]", "O1": "3 Mn at 1.93 Å and 1 Li at 1.95 Å", "O2": "2 Mn at 1.88 and 1.91 Å, 1 Li at 1.96 Å and 1 Ni at 2.06 Å"}, "shortest_distances_of_other_pairs_Å": {"Mn–Mn": 2.86, "Ni–Mn": 2.91, "Li–Ni": 3.36, "Li–Mn": 3.39, "Li–Li": 3.44}, "lowest_mixture_of_other_formulas": [{"formula": "Li9Ni3Mn12O32", "space_group": "R32", "share_of_atoms": 0.444, "formation_energy_eV_per_atom": -1.972, "structure_is_from": "the Materials Project"}, {"formula": "NiMnO3", "space_group": "R-3", "share_of_atoms": 0.238, "formation_energy_eV_per_atom": -1.655, "structure_is_from": "the Materials Project"}, {"formula": "Li5Mn7O16", "space_group": "Pnnm", "share_of_atoms": 0.222, "formation_energy_eV_per_atom": -2.078, "structure_is_from": "the Materials Project"}, {"formula": "Li2MnO3", "space_group": "C2/m", "share_of_atoms": 0.095, "formation_energy_eV_per_atom": -2.198, "structure_is_from": "the Materials Project"}], "energy_above_that_mixture_meV_per_atom": -26}, "measured": ["The measured magnetic order is ferrimagnetic, with Ni moments opposite to Mn moments, at 5 K, by neutron diffraction, on a powder (Islam et al., arXiv:2010.07709, 2020).", "The measured net moment is about 6.4 μB per formula unit, at 2 K, by magnetometry, on a nanocrystalline sample (Islam et al., arXiv:2010.07709, 2020).", "The measured ordered moment of its Mn atoms is 2.8 μB, at 5 K, by neutron diffraction, on a powder (Islam et al., arXiv:2010.07709, 2020).", "The measured ordered moment of its Ni atoms is 1.6 μB, at 5 K, by neutron diffraction, on a powder (Islam et al., arXiv:2010.07709, 2020).", "The measured Curie temperature is 125.8 K, from Kouvel–Fisher plots of the magnetisation, on a nanocrystalline sample (Islam et al., arXiv:2010.07709, 2020).", "A real order can be non-collinear, or repeat over a longer distance than any of the few arrangements that are calculated.", "A measured moment includes the orbital part, which a calculation without spin–orbit coupling leaves out.", "An ordered moment that is measured by neutrons includes the orbital part, and in an antiferromagnet is lowered by zero-point fluctuations of the spins, while a calculated one is the spin within a sphere.", "Measured: saturation moment per atom 0.4571 μB (cation-ordered cubic spinel, powder, 2 K, VSM magnetization isotherm)."], "structure": {"cell": {"a": 8.17}, "sites": [["Li", "8c", 0.5036, 0.5036, 0.5036], ["Ni", "4a", 0.125, 0.125, 0.125], ["Mn", "12d", 0.125, 0.6207, 0.6293], ["O", "8c", 0.3655, 0.3655, 0.3655], ["O", "24e", 0.1, 0.8745, 0.1073]], "relaxed_in": "r²SCAN+U (U = 2.4 eV on Ni and 1.7 eV on Mn)", "before_relaxation": {"source": "a calculated one from the Materials Project", "space_group": "P4_332", "cell": {"a": 8.284}, "sites": [["Li", "8c", 0.5037, 0.5037, 0.5037], ["Ni", "4a", 0.125, 0.125, 0.125], ["Mn", "12d", 0.125, 0.6212, 0.6288], ["O", "8c", 0.3655, 0.3655, 0.3655], ["O", "24e", 0.1013, 0.8761, 0.1079]]}}, "notes_on_the_results": {"notes": ["Through its 4 O, Li shares corners with 3 Ni and 9 Mn. Through its 6 O, Ni shares edges with 6 Mn, and corners with 6 Li. Through its 6 O, Mn shares edges with 2 Ni and 4 Mn, and corners with 6 Li.", "Another structure of this formula, one from the Materials Project in space group R-3m, lies 18 meV per atom above the crystal.", "The relaxed crystal is itself among the listed phases, one from the Materials Project, and the Materials Project or the COD lists a sample in its space group.", "Occupations of the d shells' natural orbitals, out of 1 for each spin, with U = 1.7 eV on Mn and 2.4 eV on Ni: Ni, majority 1.00 × 3, 0.99 × 2 and minority 0.99 × 3, 0.16 × 2; Mn, majority 0.99 × 3, 0.50, 0.49 and minority 0.33, 0.32, 0.13, 0.12, 0.11.", "The band gap runs from the top of the valence bands at a point near k = (0.33, 0.27, 0.27) in the minority spin to the bottom of the conduction bands at a point near k = (0.04, 0.03, 0.01) in the other. The least direct gap within one spin lies at a point near k = (0.04, 0.04, 0.01). Here k is in the reciprocal axes of the conventional cell."]}, "run_times": {"relaxation_and_ground_state": ["The learned potential PET-OMat, first guess at the structure, which DFT may not use (56 atoms): 9 s on 4 vCPUs (AMD EPYC).", "r²SCAN+U single point, 12 runs (56 atoms): from 27 s to 2.7 min (both of those: 3×3×3 k-mesh, spin-polarised, light settings) on 4 vCPUs, summing to 15 min.", "r²SCAN+U single point, 57 runs (spin-polarised): from 10 s to 81 s (both of those: 56 atoms, 3×3×3 k-mesh, light settings) on 16 vCPUs, summing to 32 min.", "r²SCAN+U single point, 7 runs (56 atoms, spin-polarised): from 4 s to 4 s (both of those: 3×3×3 k-mesh, light settings) on one H100 GPU, summing to 30 s.", "r²SCAN+U relaxation, 2 runs (56 atoms, 3×3×3 k-mesh, spin-polarised, 5 steps): 5 s each on one H100 GPU.", "r²SCAN+U single point with band energies, 3 runs (56 atoms, 5×5×5 k-mesh, spin-polarised): from 54 s (bands at 21 k-points) to 81 s (bands at 27 k-points) on 16 vCPUs, summing to 3.5 min.", "Together these used 11 vCPU-hours and 41 s of an H100."]}}